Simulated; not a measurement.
{"formula": "Rb2Zn2AsP", "space_group": "P-6m2", "property": "point defect", "of": {"defect": "O on As's site"}, "method": {"name": "HSE06 supercell at one k-point, with the atoms held where r²SCAN+rVV10 left them after a search in PBEsol, and corrected for its size", "program": "VASP 6.6.1, with our DFT code for the band gap and the permittivities, our DFT code for the step to the valence-band top, and pydefect 0.10.1 for the correction", "known_error": "Twenty donors' levels were 0.13 eV from measured ones on average, but the eight deeper than 0.1 eV were 0.3 off and the worst 1.2. Any check of this hybrid's levels against measurement, here or in the notes, used r²SCAN's step from the supercell's highest filled level to the valence-band top. None was repeated with the hybrid's own step, which is used here. That step is calculated in our DFT code, and is taken to be the same in VASP."}, "notes": ["Charges from +1 to −1 were calculated, in a supercell of 54 atoms whose images lie 10.8 Å apart. There, at one mean-value k-point, away from Γ, VASP relaxed twelve defect structures with PBEsol, and then, with r²SCAN+rVV10, the best at each charge that the defect held. A relaxation stops, often at its first step in the second functional, once it is predicted to gain under 4 meV more in the first or 8 meV in the second, and that gain is counted. One that runs out of steps may have up to 50 meV left. The size correction (after Kumagai and Oba) uses a static permittivity of 6.7 to 13.0 by axis.", "Only the nearest neighbours are listed, so longer bonds may be left out."], "caution": "Some of these results are doubtful; see the notes after them.", "values": {"host_band_gap_eV": 1.18, "stable_charges": [1, 0, -1], "transition_levels": [{"charges": "+1/0", "above_valence_band_eV": null, "below_conduction_band_eV": null}, {"charges": "0/-1", "above_valence_band_eV": null, "below_conduction_band_eV": null}]}, "structure": {"cell": {"a": 4.144, "c": 10.777}, "sites": [["Rb", "2g", 0, 0, 0.2472], ["Zn", "1c", "1/3", "2/3", 0], ["Zn", "1f", "2/3", "1/3", 0.5], ["As", "1d", "1/3", "2/3", 0.5], ["P", "1e", "2/3", "1/3", 0]], "relaxed_in": "r²SCAN+rVV10", "starting_structure": "a calculated one from the Open Quantum Materials Database"}, "ground_state": {"method": "r²SCAN+rVV10", "program": "our DFT code", "energy_above_hull_meV_per_atom": 7, "magnetic_order": "none"}, "notes_on_the_results": {"notes": ["VASP then ran HSE06 on three of the defect's structures and on the perfect cell, with the atoms held. Those are the states that were stable in r²SCAN or might become so, and the hybrid hasn't tested any other charge. The valence-band top is the perfect cell's highest level, moved by HSE06's own step from its k-point to the true top, and the gap of 1.2 eV is HSE06's by our DFT code. The step from the perfect cell's highest filled level to the valence-band top is 0.30 eV, by two HSE06 runs in our DFT code on r²SCAN+rVV10's structures: the perfect supercell at its one k-point, and the crystal's own cell on a k-mesh. Having only one k-point shifts that level, usually downwards through the exact exchange, and counting the step from it cancels that error.", "A carrier is widely spread in the hybrid. In so small a cell its exchange with itself and the size correction then make its level too deep, so that isn't settled.", "As the Fermi level rises through the gap, the defect's charge goes from +1 to 0, then −1. (+1/0) isn't settled, and came out 1.03 eV above the valence-band top and 0.15 eV below the conduction-band bottom. (0/−1) isn't settled, and came out 1.11 eV above the valence-band top and 0.07 eV below the conduction-band bottom.", "Counting from the valence-band top, the study from r²SCAN+rVV10's energies, in the same gap, has (+1/−1) at 1.00 eV.", "At a charge of +1, it has 3 Zn at 2.05 to 2.08 Å, where As had 3 Zn at 2.39 Å. At a charge of 0, with one unpaired electron and 40% of the atoms' spin on three Zn, one O and two As, it has 3 Zn at 2.01 to 2.07 Å, where As had 3 Zn at 2.39 Å. At a charge of −1, it has 3 Zn at 2.02 to 2.17 Å and 3 Rb at 2.87 to 2.96 Å, where As had 3 Zn at 2.39 Å, and lies 1.0 Å off the site.", "At a charge of 0 a carrier has a wide orbital, which in so small a cell gains up to 0.09 eV too much by exchange with itself, so it may be bound that much less.", "The remaining notes are on the crystal's structure and ground state.", "At its size, the gap in r²SCAN+rVV10 is typically 20 to 40% too narrow, by our tests, and can be under half the real one."]}, "run_times": {"this_property": ["Our DFT code, r²SCAN single point, 2 runs (6 atoms): 12 s (324 k-points) and 13 s (108 k-points) on 4 vCPUs (Intel Xeon).", "Our DFT code, r²SCAN single point with band energies, 3 runs (6 atoms): from 11 s (192 k-points, bands at 3 k-points) to 33 s (192 k-points, bands at 87 k-points) on 4 vCPUs (Intel Xeon), summing to 56 s.", "Our DFT code, HSE06 single point with band energies (6 atoms, 147 k-points, bands at 1 k-point): 38 s on 16 vCPUs (Intel Xeon).", "Our DFT code, r²SCAN DFPT Γ-point phonons, permittivity and Born charges with their ground state (6 atoms, 192 k-points, 3,200-point k-mesh for the density and further k-points of its own for the field's response): 1.7 min on 16 vCPUs (Intel Xeon).", "pydefect, finite-size charge corrections, 13 runs: 2 to 3 s each on 4 vCPUs (AMD EPYC), summing to 31 s.", "Our DFT code, HSE06 single point of the perfect supercell for the step to the valence-band top (54 atoms, 1 k-point): 23 s on 16 vCPUs (Intel Xeon).", "Our DFT code, HSE06 single point with band edges for the step to the valence-band top (6 atoms, 147 k-points): 13 s on 16 vCPUs (Intel Xeon).", "Its runs, timed or not, include those on the perfect crystal, and the semilocal search for the defect's structures."]}}